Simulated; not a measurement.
{"step": "CH2C* → CH2* + C*", "face": "Mo(110)", "about": "Part of a network of reactions for the thermal atomic layer deposition of Mo on itself. The slab was cut from the crystal at rev-vdW-DF2's lattice (a = 3.149 Å), and is 6.7 Å thick, with its lowest 50% of atoms held. In rev-vdW-DF2's tests of this slab with Cl, CO and an adatom, a finer k-mesh than the energies' moved an energy of adsorption by up to 0.03 eV (1.5%), a wider cell (where the site was the same) by 0.02 eV (0.8%), and more held layers by 0.02 eV (0.9%), where the percentages are of those energies' mean size. ", "method": "Plane-wave PAW DFT in our DFT code. rev-vdW-DF2 made the structures and vibrations, from starts that learned potentials proposed, and r²SCAN+rVV10, optB88-vdW and RPBE are single points on those structures. optB88-vdW is close kin to rev-vdW-DF2, so their agreement shows little, and RPBE has no dispersion, so it binds large fragments too weakly. A star marks what is adsorbed. Each fragment is alone in its cell on a clean face, where a film that grows is crowded and rough. Energies are electronic, with no zero-point energy unless they say so. The slab is Mo64, with its lowest 32 atoms held, in a cell of 1.12 nm² by 22.5 Å, with a dipole correction. Its k-mesh is 2×2 shifted for structures and 3×3 for energies, which are extrapolated from a Gaussian smearing of 0.2 eV. Each energy had a search for lower electronic states. rev-vdW-DF2's also tested for a magnet, and the other methods have spin only where it found one. Wavenumbers are with the slab held still, so by the reduced mass the stretch of a bond to one of its atoms is too low, by up to about half where that atom is much the lighter. Reactants and products are each at their lowest found, and apart, from runs that aren't among those timed here. Atoms count as bonded within 1.22 times the sum of their covalent radii plus 0.1 Å, and hollows of different stacking aren't told apart.", "search": "The learned potential PET-MAD began 18 scans and 40 guesses with the bonds half made, and refined the lowest, which it also tried at 24 other places. Another learned potential climbed from 32 copies of the lowest tops. DFT tried 2 of the lowest paths, and a lower one may exist. Moves between sites and conformers are taken to be faster than the step. One calculator jumped between all these structures, which is the likely cause of any warning on its trajectory's energy.", "known_errors": ["Against 15 barriers of small molecules on Ru, Rh, Ir and NiAl, derived from measurements (three are those of functionals that match molecular beams, one of them RPBE), the mean absolute error was 0.41 eV (46% of the mean size) in rev-vdW-DF2, 0.50 (55%) in r²SCAN+rVV10, 0.35 (39%) in optB88-vdW and 0.16 (18%) in RPBE. On average rev-vdW-DF2 put the 7 from the gas 0.56 eV (77%) too low, the 5 splittings on the surface 0.29 eV (31%) too low and the 3 recombinations 0.28 eV (22%) too high. In rev-vdW-DF2, 29 differences between them of over 0.2 eV (0.87 on average) were 58% off, and 86% had the right sign. So rev-vdW-DF2 missed our pass mark (0.2 eV and 25%, with differences under 50% off and 85% right in sign). RPBE met it. Trends between faces are barely tested. No measured case had a halogen, a precursor or a large ligand, or was on Mo or a silicide.", "A random 162 steps were searched again on PET-MAD alone, about three times as hard and from another seed. In rev-vdW-DF2 its top was over 0.1 eV lower (about 14% of a typical barrier) in 24, and that much higher in 11. Only 10 of the lower ones were converged saddles that lead to the products, and those were at most 0.5 eV lower.", "As a test of the program alone, VASP made r²SCAN+rVV10 single points on the same structures for 1099 steps of smaller fragments without spin. Its barriers differed from our DFT code's by a mean 0.004 eV (0.6% of their mean size), and by at most 0.03."], "outcome": "The top is a saddle that was converged on DFT's forces, with a negative curvature along its mode. DFT relaxations from its two sides gave the structures before and after it. Those could stop at 0.05 eV/Å, so either may be a shelf and no true minimum.", "top_above_the_reactants_eV": {"rev-vdW-DF2": 1.18, "r²SCAN+rVV10": 1.17, "optB88-vdW": 1.21, "RPBE": 1.22, "range": "0.05 eV, 4% of their mean size (0.04 eV without RPBE)"}, "reaction_energy_eV": {"rev-vdW-DF2": -0.17, "r²SCAN+rVV10": -0.28, "optB88-vdW": -0.11, "RPBE": -0.03, "range": "0.25 eV, 169% of their mean size (0.17 eV without RPBE)", "signs": "too near zero to tell"}, "rates": {"about": "By transition-state theory, at kT/h over the highest in free energy of the top and the two sides, with no tunnelling, diffusion or count of equivalent paths. Where two fragments meet, a constant is per site, and is to be multiplied by both coverages. The adsorbate's atoms vibrate harmonically on a rigid slab, with imaginary modes and those under 50 cm⁻¹ raised to that, which understates the entropy of what is loosely bound.", "°C": [200, 300, 400], "forward": {"rev-vdW-DF2_zero_point_change_to_the_top_eV": -0.08, "rev-vdW-DF2_prefactor_over_the_top_at_300_°C_per_s": "7.9e+12", "log10_rate_constant_per_s": {"rev-vdW-DF2": [1.1, 3.2, 4.7], "r²SCAN+rVV10": [1.2, 3.3, 4.8], "optB88-vdW": [0.8, 2.9, 4.5], "RPBE": [0.7, 2.9, 4.4], "range": [0.5, 0.4, 0.4], "range_without_RPBE": [0.4, 0.4, 0.3]}}, "backward": {"rev-vdW-DF2_zero_point_change_to_the_top_eV": 0.01, "rev-vdW-DF2_prefactor_over_the_top_at_300_°C_per_s": "2.7e+12", "log10_rate_constant_per_s": {"rev-vdW-DF2": [-2.2, 0.4, 2.2], "r²SCAN+rVV10": [-3.2, -0.5, 1.4], "optB88-vdW": [-1.8, 0.6, 2.4], "RPBE": [-1.0, 1.3, 3.0], "range": [2.2, 1.8, 1.6], "range_without_RPBE": [1.4, 1.1, 1.0]}}}, "in_rev-vdW-DF2": {"apart": {"CH2C*": "C to 3 Mo; C to 2 Mo", "CH2*": "C to 3 Mo; H to 1 Mo", "C*": "C to 5 Mo"}, "along_the_path": {"before": {"eV_against_the_top_on_the_structures_mesh": -1.13, "parting_C1–C2_Å": 1.43, "bonded": "C to 3 Mo; C to 2 Mo"}, "top": {"eV_against_the_top_on_the_structures_mesh": 0.0, "parting_C1–C2_Å": 2.04, "bonded": "C to 4 Mo; C to 3 Mo; H to 1 Mo"}, "after": {"eV_against_the_top_on_the_structures_mesh": -0.89, "parting_C1–C2_Å": 3.34, "bonded": "C to 3 Mo; C to 4 Mo"}}, "at_the_top": {"bonds_to_the_slab_Å": {"C1–Mo(s)": [1.98, 2.01, 2.48, 2.58], "C2–Mo(s)": [2.27, 2.27, 2.33], "H3–Mo(s)": [2.04]}, "own_bonds_Å": {"C2–H3": 1.15, "C2–H4": 1.1}, "bader_charge_e": -1.46, "bader_charges_e": {"C1": -0.95, "C2": -0.6, "H3": 0.0, "H4": 0.09}, "work_function_eV": {"clean": 4.84, "with_it": 4.7}, "d_band_centre_of_the_bonded_atoms_when_clean_eV": -0.21, "largest_move_of_a_slab_atom_Å": 0.12, "wavenumbers_cm-1": "440i 178 261 448 463 494 561 684 782 1434 2468 3004", "structure_Å": "C1 0.00 0.00 1.20; C2 1.97 0.31 1.62; H3 2.12 -0.77 1.99; H4 1.94 0.84 2.59; Mo(s) -1.00 -1.32 0.06; Mo(s) -1.94 1.29 0.08; Mo(s) 1.75 -1.33 0.06; Mo(s) 0.78 1.36 0.00; Mo(s) 3.47 1.24 0.10"}}, "run_times": ["a search for a fragment's poses with the learned potential PET-MAD (68 atoms): 63 s on 16 vCPUs (AMD EPYC).", "a search for a step's saddles with the learned potential PET-MAD (68 atoms): 323 s on 16 vCPUs (AMD EPYC).", "rev-vdW-DF2 search for a saddle and its ends in our DFT code, with the learned potential PET-MAD choosing the steps (68 atoms): 567 s on 16 vCPUs (AMD EPYC).", "rev-vdW-DF2 relaxation of a slab in our DFT code (64 atoms): 29 s on 16 vCPUs (AMD EPYC).", "rev-vdW-DF2 single point on a slab in our DFT code, with a search for lower electronic states, 3 runs (64 to 68 atoms): 19 to 242 s each on 16 vCPUs (AMD EPYC).", "r²SCAN+rVV10 single point on a slab in our DFT code, with a search for lower electronic states, 2 runs (64 to 68 atoms): 123 to 124 s each on 16 vCPUs (AMD EPYC).", "optB88-vdW single point on a slab in our DFT code, with a search for lower electronic states, 2 runs (64 to 68 atoms): 37 to 48 s each on 16 vCPUs (AMD EPYC).", "RPBE single point on a slab in our DFT code, with a search for lower electronic states, 2 runs (64 to 68 atoms): 32 to 37 s each on 16 vCPUs (AMD EPYC).", "searches for saddles and their ends with a learned potential, and not DFT (68 atoms): 17 s on one shared H100.", "rev-vdW-DF2 force constants of an adsorbate by finite differences in our DFT code (68 atoms): 467 s on 16 vCPUs (Intel Xeon)."]}